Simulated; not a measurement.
{"formula": "Lu3Ga5O12", "space_group": "Ia-3d", "property": "point defect", "of": {"defect": "N on O's site"}, "method": {"name": "r²SCAN supercell at one k-point, searched from several starting structures in PBEsol, relaxed in VASP, given its energies by single points in our DFT code, corrected for its size, and set against HSE06's band edges", "program": "VASP 6.6.1 for the supercells' structures, with our DFT code for their energies, our DFT code for the band edges and the permittivity, and pydefect 0.10.1 for the correction", "known_error": "Twenty-four acceptors' levels were 0.26 eV from measured ones on average, and mostly too deep; formation energies were 0.5 eV off for Schottky and Frenkel pairs, nearly all in halides, and a like calculation of neutral oxygen vacancies was 0.8 eV off. All those tests but the oxygen vacancies' had VASP's energies for the supercells, and not our DFT code's. The cells weren't relaxed again in our DFT code, which would usually change the energies only slightly. A capture's relaxation and emission peak are more sensitive to that."}, "notes": ["The remaining notes are on the crystal's structure and ground state.", "The gap in r²SCAN is typically 20 to 30% too narrow, by our tests."], "values": {"host_band_gap_eV": 5.2, "stable_charges": null, "transition_levels": [{"charges": "+3/+2", "above_valence_band_eV": null, "below_conduction_band_eV": null}, {"charges": "+2/+1", "above_valence_band_eV": null, "below_conduction_band_eV": null}, {"charges": "+1/0", "above_valence_band_eV": null, "below_conduction_band_eV": null}, {"charges": "0/-1", "above_valence_band_eV": 2.4, "below_conduction_band_eV": 2.81}], "formation_energy_with_fermi_level_at_valence_band_top_eV": {"+3": null, "+2": null, "+1": null, "0": 2.87, "-1": 5.27}, "formation_energy_with_fermi_level_in_mid_gap_eV": 2.67, "growth_for_these_energies": {"favours_the_defect": "most", "chemical_potentials_from_elements_at_0_K_eV": {"N": -1.03, "O": -3.39}, "in_equilibrium_with": ["N₂ gas at 1000 K and 1 bar", "solid GaN from the Materials Project", "solid Lu₂O₃ from the Materials Project"]}, "unpaired_electrons": {"+3": null, "+2": null, "+1": null, "0": 1, "-1": 0}, "capture_of_a_carrier": {"charge_before": 0, "captures": "electron", "zero_phonon_line_eV": 2.81, "relaxation_energy_eV": 1.19, "mean_phonon_energy_meV": 52, "huang_rhys_factor": null, "classical_barrier_to_nonradiative_capture_eV": null, "emission_peak_if_radiative_eV": 1.61, "emission_width_at_300_K_eV": 0.67}}, "structure": {"cell": {"a": 12.172}, "sites": [["Lu", "24c", 0.125, 0, 0.25], ["Ga", "16a", 0, 0, 0], ["Ga", "24d", 0.375, 0, 0.25], ["O", "96h", 0.0266, 0.0569, 0.6505]], "relaxed_in": "r²SCAN", "starting_structure": "a calculated one from the Materials Project"}, "ground_state": {"method": "r²SCAN", "program": "our DFT code", "energy_above_hull_meV_per_atom": 0, "magnetic_order": "none"}, "notes_on_the_results": {"notes": ["Charges from +3 to −1 were calculated, in a supercell of 80 atoms whose images lie 10.5 Å apart. There, at one mean-value k-point, away from Γ, VASP relaxed 17 defect structures with PBEsol, and then, with r²SCAN, the best at each charge that the defect held. A relaxation stops, often at its first step in the second functional, once it is predicted to gain under 4 meV more in the first or 8 meV in the second, and that gain is counted. One that runs out of steps may have up to 50 meV left. The size correction (after Kumagai and Oba) uses a static permittivity of 13.2.", "Aligned by the mean electrostatic potential, HSE06's valence-band top lies 0.84 eV below r²SCAN's, and its conduction-band bottom 0.33 eV above r²SCAN's, whose gap is 4.04 eV with the supercell's settings. Unless it is said below, a deep level stays put while those edges move, so its depth changes by that edge's shift.", "The formation energies and levels are from single points in our DFT code with r²SCAN, at the same k-point, on the structures that VASP relaxed: the perfect cell's and the defect's at charges of +3, +2, +1, 0 and −1. The elements' energies are our DFT code's too, as the chemical potentials are. The structures, the spins, the orbitals that decide which states count and the relaxation that follows a capture are VASP's. So are r²SCAN's own gap and band edges above.", "At a charge of −1, it has 2 Ga at 1.82 to 1.92 Å and 2 Lu at 2.26 Å, where O had 2 Ga at 1.84 to 1.99 Å and 2 Lu at 2.31 to 2.39 Å. At a charge of 0, with one unpaired electron and 71% of the atoms' spin on one N, it has 2 Ga at 1.87 to 1.98 Å and 2 Lu at 2.36 to 2.52 Å, where O had 2 Ga at 1.84 to 1.99 Å and 2 Lu at 2.31 to 2.39 Å. At a charge of +1, it has 1 O at 1.55 Å, 2 Ga at 1.89 to 2.07 Å and 1 Lu at 2.33 Å, where O had 2 Ga at 1.84 to 1.99 Å and 2 Lu at 2.31 to 2.39 Å (of which 1 Lu is now 2.98 Å away), and lies 0.6 Å off the site, and one O atom has moved 0.8 Å towards the defect's site. At a charge of +2, with one unpaired electron and 63% of the atoms' spin on one N, it has 1 O at 1.40 Å and 2 Ga at 1.94 to 2.13 Å, where O had 2 Ga at 1.84 to 1.99 Å and 2 Lu at 2.31 to 2.39 Å (of which 2 Lu are now 2.63 to 3.12 Å away), and lies 0.7 Å off the site, and one O atom has moved 0.9 Å towards the defect's site. At a charge of +3, with two unpaired electrons and 79% of the atoms' spin on one N and one O, it has 1 O at 1.29 Å, where O had 2 Ga at 1.84 to 1.99 Å and 2 Lu at 2.31 to 2.39 Å (of which 2 Lu are now 2.59 to 3.24 Å away and 2 Ga are now 2.06 to 2.43 Å away), and lies 0.8 Å off the site, and one O atom has moved 0.9 Å towards the defect's site.", "At a charge of 0 the defect can capture an electron from the conduction-band bottom, which frees 2.81 eV. The atoms then move, by 2.8 amu^½ Å in mass-weighted distance, and give 1.19 eV to phonons, so the emission peaks at 1.61 eV. Of that relaxation, 0.36 eV is the correction for the cell's size, mostly for the ions' polarisation beyond it. The motion and its forces are only those within the cell. By the forces that set off that motion, the phonons' mean energy is 52 meV. That makes the band 0.59 eV wide at half its height in the cold, and 0.67 eV at 300 K. The classical barrier to capture and the Huang–Rhys factor are too sensitive to the small forces that were left on the initial structure to be given. Any error in HSE06's gap passes into these energies. Stiff modes rule the phonons' mean energy, so a Huang–Rhys factor made from it would be a lower bound. In our tests in GaN, this method's emission peaks were 0.15 to 0.9 eV too low.", "N₂ and O₂ are taken as no richer than at 1000 K and 1 bar, and all else is at 0 K. With the Fermi level near enough to the valence-band top its energy is below zero, so it would form until it had pushed the Fermi level back.", "The charge +1 came out stable by no more than this method's error, so it may not be stable at all. No charge more positive than +3 was calculated, though it may reach one, so a level may be missing, and the formation energy too high. Each charge's spin was chosen at a k-point that splits degenerate levels, and in PBEsol unless another came close there, so a higher one may be the true one. Only the nearest neighbours are listed, so longer bonds may be left out. HSE06 often makes so wide a gap too narrow, by a few tenths of an eV or, in the widest, by over 2 eV, so levels may lie further from one edge or both than is given, and one just inside the true gap may be missed. The edges' error also passes into the formation energies of charged states, and of those with a shallow or localised carrier.", "With two or more holes, this defect may have a lower structure than the search found, since the atoms around it can then bond or move in more ways than were tried. So the values that this is likeliest to change aren't given, and the others are for the structures that were found."]}, "run_times": {"this_property": ["Our DFT code, r²SCAN single point (80 atoms, 3×3×3 k-mesh): 17 s on 16 vCPUs (AMD EPYC).", "Our DFT code, r²SCAN single point, 6 runs (80 atoms, 1 k-point): from 53 s to 2.3 min (spin-polarised, charged cell) on 4 vCPUs (Intel Xeon), summing to 9.1 min.", "Our DFT code, HSE06 single point (80 atoms, 2×2×2 k-mesh): 3.9 min on 32 vCPUs (AMD EPYC).", "Our DFT code, r²SCAN single point with band energies (80 atoms, 3×3×3 k-mesh, bands at 4 k-points): 20 s on 16 vCPUs (AMD EPYC).", "Our DFT code, r²SCAN DFPT Γ-point phonons, permittivity and Born charges with their ground state (80 atoms, 3×3×3 k-mesh, further k-points of its own for the field's response): 8.7 min on 16 vCPUs (AMD EPYC).", "pydefect, finite-size charge corrections, 20 runs: 2 to 3 s each on 4 vCPUs (AMD EPYC), summing to 44 s.", "Its runs, timed or not, include those on the perfect crystal, and any on an element, but not those behind its hull of competing phases."]}}